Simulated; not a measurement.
{"formula": "Pd6CuZn2", "space_group": "Fmmm", "property": "electric field gradients and quadrupole couplings", "method": {"name": "r²SCAN", "program": "our DFT code", "known_error": "In our tests on 74 crystals, 83 quadrupole couplings of various elements lay typically 10% from the measured ones, and within 25% four times in five, though small ones can be far off."}, "notes": ["The gradients are for atoms at rest. Vzz is the tensor's principal value of largest size. A coupling is the size of eQVzz/h, for the isotope's tabulated quadrupole moment Q (Stone, IAEA, INDC(NDS)-0833, 2021). A site's number counts its element's sites in the structure's order."], "caution": "Some of these results are doubtful; see the notes after them.", "structure": {"cell": {"a": 4.052, "b": 10.309, "c": 12.145}, "sites": [["Pd", "8h", 0, 0.3416, 0], ["Pd", "16m", 0, 0.1555, 0.1674], ["Cu", "4a", 0, 0, 0], ["Zn", "8i", 0, 0, 0.3373]], "relaxed_in": "r²SCAN", "starting_structure": "a calculated one from the Alexandria database"}, "values": {"sites": {"Pd1": {"Vzz_1e21_V_per_m2": -1.56, "asymmetry": 0.8, "isotope": "105Pd", "quadrupole_coupling_size_MHz": 24.9, "highest_NQR_line_MHz": 6.8}, "Pd2": {"Vzz_1e21_V_per_m2": 1.94, "asymmetry": 0.52, "isotope": "105Pd", "quadrupole_coupling_size_MHz": 31.0, "highest_NQR_line_MHz": 8.86}, "Cu": {"Vzz_1e21_V_per_m2": -1.18, "asymmetry": 0.08, "Vzz_axis": "along b", "isotope": "63Cu", "quadrupole_coupling_size_MHz": 6.27, "highest_NQR_line_MHz": 3.14}, "Zn": {"Vzz_1e21_V_per_m2": -0.78, "asymmetry": 0.22, "isotope": "67Zn", "quadrupole_coupling_size_MHz": 2.3, "highest_NQR_line_MHz": 0.682}}}, "ground_state": {"method": "r²SCAN", "program": "our DFT code", "energy_above_hull_meV_per_atom": 5, "magnetic_order": "none"}, "notes_on_the_results": {"notes": ["By Löwdin's projections, Cu's d orbitals hold 9.78 electrons, and dxy + dx²−y² − (dxz + dyz)/2 − dz² is −0.01, with z along the axis of Vzz. These counts move charge from anions to cations, so they compare only between sites with like neighbours, and to about 0.03 electron. A positive imbalance makes Vzz more positive, but uneven p orbitals, which aren't counted, often outweigh it.", "The gradient at Pd1 and Pd2 is what is left of large parts that cancel. In our repeats of gradients over 0.3 × 10²¹ V/m² that passed our other checks, our DFT code's and VASP's sizes differed by over a quarter at 3 of 36 sites of Pd and 12 of 55 of Pt.", "At Pd1, Pd2 and Zn, a coarser mesh of k-points may change the gradient by up to a quarter, or by 0.04 × 10²¹ V/m² where it is small.", "The remaining notes are on the crystal's structure and ground state.", "The crystal lies 5 meV per atom above another structure of this formula, one from OQMD in space group P4_2/mnm."]}, "run_times": {"this_property": ["Our DFT code, r²SCAN single point with electric field gradients, 2 runs (9 atoms): 20 s (1,536 k-points) and 34 s (3,072 k-points) on 16 vCPUs (AMD EPYC).", "Our DFT code, r²SCAN single point (9 atoms, 768 k-points): 72 s on 4 vCPUs (AMD EPYC).", "Together these used 19 vCPU-minutes."]}}